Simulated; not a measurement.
{"material": "amorphous SiO₂/largely crystalline HfO₂ with an oxide layer of 50% Ba and 50% La", "family": "dipole layers between amorphous silica and largely crystalline hafnia", "design": {"dopant": "Ba", "codopant": "La", "share": 50}, "added_cations_1e14_per_cm2": {"Ba": 3.63, "La": 3.63}, "method": "Learned potentials made this structure. NEP89 quenched the two films, and PET-MAD relaxed them, and then, with every mass set to 25 u, melted the middle of the stack at 5000 K, held it at 3200 K for 4.5 ps, cooled it to 1400 K in 9 ps and then to 100 K, and relaxed it. r²SCAN at 500 eV (PAW, Γ point, dipole correction) then relaxed it for up to 12 steps, towards 0.12 eV/Å. Atoms tagged 0 stayed where the potentials put them, and those tagged 2 moved as one body. The undoped stacks' and crystalline oxides' values were calculated beforehand in the DFT code, with the same PAW files. A threshold shift is the vacuum step of a blank, which is the same stack with a layer of HfO₂, less this stack's.", "check_against_measurements": "This method missed its check: for six elements, differences between mean shifts were 0.32 V off, where 0.25 was allowed and predicting no change gives 0.44. That supports a large change's direction, and not its size. The other quantities are unchecked. No measured shift was compared for Ba.", "limits": "There is no silicon channel, gate metal or fixed charge, and the layer was put at the interface by hand. The potentials have no explicit long-range electrostatics. PET-MAD's energies favour large dipoles more than r²SCAN's do, so it probably exaggerates differences between layers. The slab's free faces can set its gap. The melt's height is fixed by an assumed volume for each oxide, which the added thickness mostly repeats.", "note": "This is one small glass. Its step scatters from glass to glass by 0.6 to 1.2 V, depending on the layer, so only the mean of many is a prediction. A state's shares are as the DFT code divides it among the atoms, and another division would give other shares.", "zero_of_the_shifts": "The blank only adds HfO₂ to HfO₂, which should shift nothing, yet its vacuum step lies 0.26 ± 0.05 V from that of the stack with no layer, for an unknown cause. So the zero of these shifts is unsure by about that much, and those from the blank were mostly more negative than the measured ones.", "threshold_shift_of_all_cells_V": {"mean": -1.017, "standard_error": 0.071, "cells": 128, "mean_from_the_stack_with_no_layer": -0.752}, "r2SCAN": {"vacuum_step_hafnia_less_silica_eV": 0.26, "slab_gap_eV": 3.823, "highest_filled_state_shares": {"Si": 0.0, "O": 0.95, "Hf": 0.05, "La": 0.0, "Ba": 0.0}, "lowest_empty_state_shares": {"Si": 0.33, "O": 0.64, "Hf": 0.0, "La": 0.01, "Ba": 0.02}, "threshold_shift_V": -0.881, "largest_force_left_eV_per_angstrom": 0.109, "dopants": {"Ba": {"effective_coordination_number": 6.1, "oxygen_bond_angstrom": 2.759, "share_of_its_oxygens_on_Si": 0.79, "share_of_its_oxygens_on_Hf": 0.21}, "La": {"effective_coordination_number": 5.5, "oxygen_bond_angstrom": 2.438, "share_of_its_oxygens_on_Si": 0.53, "share_of_its_oxygens_on_Hf": 0.53}}, "Si_O_Si_bridges": 41, "oxygens_on_one_Si": 14, "O_O_bonds": 0}, "structure_from_the_learned_potentials": {"cell_angstrom": [10.5, 10.5, 30.0], "elements": "Si O O Si Si O O O O Si O O O Si O Si O Si O O O O Si O Si Si Si Si O O Si O O O Si Si Si Si O O O O Si O O O Si O O O O O O O O Si O O O O O O O O O Si O Si O Si O Si O O O Hf O O Hf O Hf Hf Hf O O Hf Hf O Hf O O O Hf O Hf O O O O O Hf Hf O O Hf O Hf O O O O O O Hf Hf O O Hf O O O O O Hf O Hf O O O Hf O Hf O O O Hf Hf O O Hf O O O O O O La O O La O O La O O Ba Ba O La Ba Ba O", "tags": "011110101110101011011100011100110011010010000101001111111101111000100001212211212121211222211211112122212211112111122122121122222212211212112121111111111111111111", "positions_angstrom": [[6.169, 8.598, 8.68], [0.854, 9.729, 11.971], [9.919, 3.116, 10.12], [9.792, 9.873, 11.388], [8.325, 4.926, 13.571], [3.147, 6.063, 6.921], [2.955, 4.988, 10.967], [7.966, 6.501, 6.177], [5.046, 8.311, 9.892], [6.962, 10.401, 15.995], [7.333, 3.842, 14.206], [3.481, 0.656, 8.34], [7.47, 6.128, 12.85], [1.668, 5.991, 7.611], [8.285, 0.813, 16.291], [1.436, 3.488, 6.312], [6.085, 0.421, 14.708], [2.407, 10.076, 12.493], [7.749, 8.847, 8.871], [3.355, 3.06, 15.53], [5.058, 1.258, 10.392], [2.612, 7.445, 11.233], [9.06, 3.06, 6.657], [9.16, 4.525, 7.302], [2.323, 1.757, 8.528], [10.492, 4.028, 11.39], [2.814, 4.169, 12.376], [1.905, 6.138, 10.594], [2.502, 4.258, 5.298], [5.231, 5.897, 5.521], [8.572, 7.67, 9.649], [1.303, 3.462, 12.188], [0.892, 1.212, 9.05], [1.892, 6.64, 9.09], [6.565, 5.891, 11.47], [10.272, 5.549, 15.891], [6.396, 6.218, 6.664], [4.17, 7.913, 11.213], [6.425, 4.864, 7.602], [9.197, 1.808, 7.691], [7.672, 8.921, 15.72], [5.918, 7.503, 7.52], [6.14, 3.351, 7.025], [2.119, 2.193, 6.976], [5.834, 2.175, 8.094], [2.957, 2.7, 9.695], [3.899, 4.96, 5.948], [3.875, 9.207, 12.19], [10.445, 3.09, 5.717], [4.702, 3.563, 6.276], [0.588, 4.181, 15.424], [2.682, 0.833, 11.516], [0.412, 5.566, 10.965], [9.152, 5.774, 14.672], [5.2, 6.807, 11.874], [3.664, 1.951, 10.967], [3.95, 2.959, 12.199], [9.319, 0.582, 10.257], [7.493, 2.953, 6.142], [7.372, 5.907, 19.066], [9.252, 4.124, 12.455], [9.614, 8.419, 10.616], [9.269, 5.092, 17.13], [9.209, 6.753, 8.508], [0.376, 6.528, 6.69], [5.028, 0.92, 8.759], [8.77, 10.076, 12.599], [9.854, 1.72, 9.173], [5.696, 10.062, 8.259], [9.309, 6.097, 7.06], [1.32, 4.409, 7.671], [1.924, 3.488, 16.195], [7.364, 10.18, 22.884], [0.273, 8.777, 19.084], [2.11, 2.445, 24.65], [5.614, 3.816, 23.174], [6.382, 4.362, 11.233], [0.415, 5.988, 19.106], [3.866, 6.4, 24.277], [2.114, 8.807, 20.956], [2.113, 3.815, 23.176], [5.592, 10.076, 19.229], [9.113, 9.066, 23.177], [5.749, 3.548, 20.913], [5.616, 5.254, 24.7], [7.379, 2.168, 20.538], [0.405, 7.4, 20.589], [7.362, 7.654, 22.693], [0.366, 6.401, 24.277], [0.361, 7.653, 22.692], [9.113, 7.696, 24.65], [5.638, 8.818, 20.964], [2.059, 9.973, 19.113], [5.615, 0.005, 24.7], [2.096, 4.771, 19.369], [2.13, 9.723, 17.07], [9.064, 8.794, 21.079], [9.128, 3.574, 21.063], [2.11, 7.695, 24.652], [7.409, 0.645, 19.092], [2.113, 9.065, 23.178], [7.365, 6.401, 24.276], [3.858, 7.653, 22.694], [5.555, 1.027, 20.686], [0.364, 1.152, 24.274], [0.363, 10.179, 22.886], [0.316, 2.116, 20.574], [9.109, 6.319, 20.852], [2.033, 0.99, 20.56], [7.817, 3.298, 18.893], [0.36, 2.403, 22.69], [2.149, 6.259, 20.858], [0.289, 3.468, 19.057], [9.17, 4.879, 19.413], [7.314, 7.366, 20.592], [9.113, 0.004, 24.7], [3.857, 2.403, 22.691], [5.475, 4.809, 19.204], [0.365, 4.93, 22.887], [2.114, 0.004, 24.701], [2.063, 3.498, 21.021], [5.611, 2.446, 24.646], [2.191, 4.655, 17.287], [3.845, 7.415, 20.575], [2.116, 5.253, 24.702], [3.864, 1.152, 24.275], [9.111, 2.446, 24.646], [3.864, 4.93, 22.887], [5.611, 7.696, 24.648], [9.114, 3.817, 23.174], [5.526, 6.855, 15.313], [7.364, 1.153, 24.273], [3.863, 10.179, 22.887], [9.112, 0.994, 20.934], [3.794, 6.021, 18.983], [5.613, 9.067, 23.176], [3.813, 2.081, 20.511], [7.359, 2.405, 22.69], [5.564, 6.277, 20.73], [9.06, 10.018, 19.503], [9.115, 5.255, 24.7], [7.414, 8.587, 18.94], [7.364, 4.932, 22.884], [3.848, 3.482, 19.12], [3.835, 0.735, 18.798], [0.529, 6.946, 15.999], [5.105, 4.631, 14.934], [0.04, 0.8, 18.827], [3.132, 5.036, 13.648], [3.573, 0.725, 16.122], [5.742, 4.929, 17.201], [2.375, 10.262, 14.082], [7.236, 6.835, 16.854], [5.766, 10.212, 17.13], [1.324, 2.027, 16.592], [3.084, 7.182, 16.724], [7.16, 2.074, 12.218], [3.844, 8.703, 18.995], [9.508, 2.462, 17.184], [0.007, 9.459, 15.352], [6.53, 8.659, 13.444], [7.417, 6.808, 10.404]]}, "structure_after_r2SCAN": {"cell_angstrom": [10.5, 10.5, 30.0], "elements": "Si O O Si Si O O O O Si O O O Si O Si O Si O O O O Si O Si Si Si Si O O Si O O O Si Si Si Si O O O O Si O O O Si O O O O O O O O Si O O O O O O O O O Si O Si O Si O Si O O O Hf O O Hf O Hf Hf Hf O O Hf Hf O Hf O O O Hf O Hf O O O O O Hf Hf O O Hf O Hf O O O O O O Hf Hf O O Hf O O O O O Hf O Hf O O O Hf O Hf O O O Hf Hf O O Hf O O O O O O La O O La O O La O O Ba Ba O La Ba Ba O", "tags": "011110101110101011011100011100110011010010000101001111111101111000100001212211212121211222211211112122212211112111122122121122222212211212112121111111111111111111", "positions_angstrom": [[6.169, 8.598, 8.68], [0.908, 9.733, 11.852], [9.935, 3.12, 10.087], [9.832, 9.879, 11.351], [8.366, 4.964, 13.5], [3.147, 6.063, 6.921], [2.935, 4.972, 10.899], [7.966, 6.501, 6.177], [5.042, 8.299, 9.868], [7.086, 10.555, 15.746], [7.428, 3.894, 14.23], [3.481, 0.656, 8.34], [7.425, 6.091, 12.776], [1.668, 5.991, 7.611], [8.416, 0.953, 16.033], [1.436, 3.488, 6.312], [6.276, 0.541, 14.402], [2.442, 10.103, 12.4], [7.749, 8.847, 8.871], [3.462, 3.211, 15.334], [5.083, 1.279, 10.379], [2.602, 7.437, 11.24], [9.06, 3.06, 6.657], [9.16, 4.525, 7.302], [2.323, 1.757, 8.528], [10.496, 4.033, 11.358], [2.804, 4.202, 12.342], [1.893, 6.14, 10.593], [2.502, 4.258, 5.298], [5.231, 5.897, 5.521], [8.556, 7.66, 9.649], [1.301, 3.471, 12.161], [0.892, 1.212, 9.05], [1.892, 6.64, 9.09], [6.528, 5.844, 11.404], [10.368, 5.721, 15.678], [6.396, 6.218, 6.664], [4.161, 7.895, 11.187], [6.425, 4.864, 7.602], [9.197, 1.808, 7.691], [7.768, 9.059, 15.522], [5.918, 7.503, 7.52], [6.14, 3.351, 7.025], [2.119, 2.193, 6.976], [5.834, 2.175, 8.094], [2.991, 2.729, 9.646], [3.899, 4.96, 5.948], [3.893, 9.224, 12.112], [10.445, 3.09, 5.717], [4.702, 3.563, 6.276], [0.672, 4.339, 15.229], [2.708, 0.867, 11.434], [0.397, 5.576, 10.944], [9.245, 5.913, 14.457], [5.177, 6.767, 11.816], [3.698, 1.999, 10.935], [3.94, 2.996, 12.179], [9.325, 0.559, 10.216], [7.493, 2.953, 6.142], [7.461, 6.056, 18.873], [9.24, 4.112, 12.388], [9.58, 8.402, 10.636], [9.366, 5.296, 16.92], [9.209, 6.753, 8.508], [0.376, 6.528, 6.69], [5.028, 0.92, 8.759], [8.871, 10.139, 12.594], [9.854, 1.72, 9.173], [5.696, 10.062, 8.259], [9.309, 6.097, 7.06], [1.32, 4.409, 7.671], [2.029, 3.668, 15.99], [7.467, 10.378, 22.636], [0.362, 8.971, 18.843], [2.213, 2.643, 24.401], [5.717, 4.014, 22.926], [6.342, 4.318, 11.173], [0.518, 6.193, 18.868], [3.969, 6.598, 24.029], [2.211, 9.004, 20.706], [2.217, 4.013, 22.928], [5.682, 10.277, 18.988], [9.216, 9.264, 22.929], [5.873, 3.747, 20.655], [5.72, 5.452, 24.452], [7.485, 2.353, 20.294], [0.497, 7.594, 20.35], [7.466, 7.852, 22.444], [0.469, 6.599, 24.029], [0.464, 7.851, 22.444], [9.217, 7.894, 24.402], [5.748, 9.022, 20.708], [2.144, 10.171, 18.903], [5.719, 0.203, 24.451], [2.193, 4.975, 19.137], [2.194, 9.908, 16.869], [9.151, 8.983, 20.827], [9.237, 3.766, 20.818], [2.214, 7.893, 24.404], [7.498, 0.824, 18.86], [2.216, 9.263, 22.93], [7.469, 6.599, 24.028], [3.962, 7.851, 22.445], [5.643, 1.227, 20.436], [0.467, 1.35, 24.026], [0.467, 10.377, 22.638], [0.414, 2.318, 20.334], [9.213, 6.511, 20.618], [2.128, 1.187, 20.328], [7.994, 3.44, 18.638], [0.463, 2.601, 22.442], [2.247, 6.456, 20.624], [0.411, 3.67, 18.813], [9.286, 5.07, 19.188], [7.416, 7.555, 20.358], [9.217, 0.202, 24.452], [3.96, 2.601, 22.443], [5.545, 5.021, 19.001], [0.469, 5.128, 22.639], [2.218, 0.202, 24.453], [2.162, 3.693, 20.776], [5.714, 2.644, 24.397], [2.322, 4.861, 17.041], [3.937, 7.621, 20.335], [2.22, 5.451, 24.454], [3.967, 1.35, 24.027], [9.214, 2.644, 24.398], [3.967, 5.128, 22.638], [5.715, 7.894, 24.4], [9.217, 4.015, 22.926], [5.598, 7.055, 15.12], [7.468, 1.351, 24.025], [3.966, 10.377, 22.639], [9.212, 1.182, 20.697], [3.883, 6.237, 18.743], [5.716, 9.265, 22.928], [3.901, 2.277, 20.272], [7.462, 2.603, 22.442], [5.649, 6.48, 20.51], [9.153, 10.218, 19.268], [9.218, 5.453, 24.452], [7.51, 8.749, 18.675], [7.468, 5.13, 22.636], [3.943, 3.685, 18.891], [3.92, 0.937, 18.55], [0.618, 7.118, 15.759], [5.181, 4.822, 14.79], [0.129, 1.001, 18.595], [3.109, 5.154, 13.55], [3.632, 0.898, 15.961], [5.831, 5.118, 16.998], [2.418, 10.32, 13.976], [7.348, 7.0, 16.678], [5.875, 10.438, 16.864], [1.437, 2.214, 16.404], [3.141, 7.405, 16.478], [7.235, 2.003, 12.347], [3.945, 8.91, 18.747], [9.605, 2.652, 16.954], [0.06, 9.64, 15.217], [6.623, 8.672, 13.286], [7.385, 6.785, 10.354]]}, "run_times": ["melt and quench of 2 cells with the learned potential PET-MAD, 64 runs (162 atoms): 1,986 to 5,332 s each on 4 vCPUs (AMD EPYC, Intel Xeon).", "r²SCAN relaxation, 128 runs (162 atoms): 138 to 1,000 s each on 16 vCPUs (AMD EPYC, Intel Xeon).", "HSE06 single point, 4 runs (162 atoms): 457 to 751 s each on 16 vCPUs (AMD EPYC)."]}